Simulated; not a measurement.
{"formula": "Al2O3", "space_group": "C2/m", "property": "relaxed structure and formation energy", "method": {"name": "r²SCAN", "program": "dft", "known_error": "On oxides and halides in our tests, it missed measured formation enthalpies by 0.07 eV per atom and volumes by 1% on average. Its competing phases and elements may have used one too. Put on one zero, their energies agreed within 0.13 meV per atom in nine of ten, but about one magnetic run in fifty ended in another state."}, "notes": ["A learned potential took the relaxation's first steps, and DFT finished it. No distortion of lower symmetry was looked for, except any that an order of spins or orbitals brings, so the crystal may be unstable against one.", "The hull is built from a list of measured and predicted phases of these elements, in the same method. Most of those were relaxed by a learned potential and then loosely by DFT, which in a few left the potential's cell as it was.", "A label such as Al1 counts that element's sites, in the structure's order.", "The formation energy is relative to fcc Al and O₂ molecules.", "A real form can lie above another if it is made at high pressure or temperature. DFT can also misrank two forms, as r²SCAN puts rutile above anatase, and hcp Co above bcc.", "The gap in r²SCAN is typically 20 to 30% too narrow, by our tests."], "values": {"formation_energy_eV_per_atom": -3.288, "energy_above_hull_meV_per_atom": 21, "cohesive_energy_eV_per_atom": 6.43, "band_gap_eV": 5.55, "gap_is_direct": false, "least_direct_gap_eV": 5.85, "density_g_per_cm3": 3.62, "volume_Å3_per_atom": 9.37, "magnetic_order": "none", "dimensions_of_bonding": 3, "is_polar": false, "nearest_neighbours_Å": {"Al–O": 1.75}, "neighbours": {"Al1": "4 O (3 at 1.75 and 1 at 1.80 Å) [AlO₄ tetrahedron, angles 106 to 121°]", "Al2": "6 O (3 at 1.87, 1 at 1.94 and 2 at 2.00 Å) [AlO₆ octahedron, angles 82 to 102°]", "O1": "3 Al (1 at 1.75 and 2 at 1.87 Å)", "O2": "4 Al (1 at 1.80, 1 at 1.94 and 2 at 2.00 Å)", "O3": "3 Al (2 at 1.75 and 1 at 1.87 Å)"}, "shortest_distances_of_other_pairs_Å": {"Al–Al": 2.91}, "lowest_mixture_of_other_formulas": [{"formula": "Al5O8", "space_group": "P6_3mc", "share_of_atoms": 0.975, "formation_energy_eV_per_atom": -3.071, "structure_is_from": "the Materials Project"}, {"formula": "Al", "share_of_atoms": 0.025}], "energy_above_that_mixture_meV_per_atom": -293}, "measured": ["Measured at an unlisted temperature: a = 11.795 Å, b = 2.910 Å, c = 5.621 Å and β = 103.79° (Husson and Repelin, European Journal of Solid State Inorganic Chemistry 33, 1223, 1996; COD 1200005). The relaxed volume is the same. In the measured cell, the relaxed fractional coordinates put every atom within 0.14 Å of its measured place.", "The measured quadrupole coupling of its Al atoms is 6.4 MHz, for ²⁷Al at the tetrahedral site, the larger of two, by nuclear magnetic resonance, on a mixture with corundum (quoted by Ferreira et al., arXiv:1110.0231, 2011).", "Measured: band gap 7.4 eV (θ).", "Measured on Al2O3 (α, R-3c): band gap 8.8 eV (300 K).", "Measured on Al2O3 (hR10, R-3c): band gap 8.7 eV (ceramic, >99% purity).", "Measured on Al2O3 (α, R-3c): cohesive energy 3052 kJ/mol (0 K, from formation enthalpies).", "Measured on Al2O3 (phase not stated): cohesive energy 6.39 eV per atom.", "Measured on Al2O3 (phase not stated): cohesive energy 3076 kJ/mol (298 K, enthalpy of atomisation at 298.15 K).", "Measured: density 3600 kg/m³ (θ, approximate value).", "Measured: density 3.69 g/cm³ (θ).", "Measured on Al2O3 (phase not stated): formation enthalpy -1676 kJ/mol (298.15 K).", "Measured on Al2O3 (α, R-3c): formation enthalpy -1675.7 kJ/mol.", "Measured on Al2O3 (corundum, R-3c): formation enthalpy -1675.7 kJ/mol (single crystal, 298.15 K, combustion calorimetry).", "Measured: volume 9.37 Å³/atom (diffraction)."], "structure": {"cell": {"a": 11.809, "b": 2.91, "c": 5.62, "beta": 104.05}, "sites": [["Al", "4i", 0.0904, 0, 0.2957], ["Al", "4i", 0.342, 0, 0.1828], ["O", "4i", 0.1606, 0, 0.6089], ["O", "4i", 0.1735, 0, 0.067], ["O", "4i", 0.4952, 0, 0.7573]], "relaxed_in": "r²SCAN", "before_relaxation": {"source": "a measured one from the Crystallography Open Database", "space_group": "C2/m", "cell": {"a": 11.795, "b": 2.91, "c": 5.621, "beta": 103.79}, "sites": [["Al", "4i", 0.1013, 0, 0.2944], ["Al", "4i", 0.3523, 0, 0.1874], ["O", "4i", 0.1627, 0, 0.6228], ["O", "4i", 0.17, 0, 0.0614], ["O", "4i", 0.4894, 0, 0.7613]]}}, "notes_on_the_results": {"notes": ["Through its 4 O, Al1 shares corners with 9 Al (Al–O–Al 112 to 124°). Through its 6 O, Al2 shares edges with 4 Al, and corners with 7 Al (Al–O–Al 117 to 124°).", "The crystal lies 21 meV per atom above another structure of this formula, a measured one (COD 2300448) in space group R-3c. That structure has a formation energy of −3.308 eV per atom and 8.5 Å³ per atom, and is listed with 10 atoms in its primitive cell. On its own mesh of k-points, that structure's gap is 7.1 eV in r²SCAN.", "The relaxed crystal is itself among the listed phases, one from the Materials Project, and the Materials Project or the COD lists a sample in its space group.", "No moments survive from a start with parallel spins.", "The band gap is indirect, from the zone-boundary point k = (1, 0, −0.5) to Γ. The least direct gap lies at Γ. Here k is in the reciprocal axes of the conventional cell."]}, "run_times": {"relaxation_and_ground_state": ["r²SCAN single point, 2 runs (10 atoms): 13 s (450 k-points) and 18 s (96 k-points, spin-polarised) on 4 vCPUs.", "r²SCAN relaxation (10 atoms, 96 k-points, 5 steps): 6 s on 4 vCPUs (Intel Xeon 6975P-C).", "r²SCAN single point with band energies, 2 runs (10 atoms, 96 k-points): 11 s (bands at 10 k-points) and 29 s (bands at 197 k-points) on 4 vCPUs (AMD EPYC 7R43).", "Together these used 5.1 vCPU-minutes."]}}